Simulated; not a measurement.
{"formula": "BaTc2O8", "space_group": "C2/m", "property": "refractive index and optical absorption", "method": {"name": "r²SCAN by independent particles, moved to HSE06's gap, without excitons, local fields, phonons or spin–orbit coupling", "program": "dft", "known_error": "In our tests on 54 crystals with direct gaps over 1.2 eV, it missed the refractive index measured below the gap by 3% on average, while Abbe numbers were about a quarter too high, and absorption near the edge was often only half the measured."}, "notes": ["The onsets share the error of HSE06's gap. In our tests on 35 oxides of early transition metals to which it gave over 4 eV, HSE06's gap was always wider than the measured one, mostly an edge of absorption, by 1.0 eV on average.", "Coordinates of k are in the reciprocal axes of the conventional cell.", "The remaining notes are on the crystal's structure and ground state.", "The gap in r²SCAN is typically 20 to 30% too narrow, by our tests."], "structure": {"cell": {"a": 7.412, "b": 7.699, "c": 7.329, "beta": 120.27}, "sites": [["Ba", "2a", 0, 0, 0], ["Tc", "4i", 0.383, 0, 0.6937], ["O", "4i", 0.1833, 0, 0.7443], ["O", "4i", 0.2814, 0, 0.4248], ["O", "8j", 0.0351, 0.3198, 0.81]], "relaxed_in": "r²SCAN", "starting_structure": "a calculated one from the Alexandria database"}, "values": {"refractive_index_at_long_wavelengths": 2.03, "electronic_permittivity": 4.11, "refractive_index_at_589_nm": 2.1, "refractive_index_at_589_nm_by_polarisation": {"along b": 2.07, "at 13° from a": 2.1, "at 18° from c": 2.12}, "birefringence_at_long_wavelengths": 0.044, "birefringence_at_589_nm": 0.05, "abbe_number": 21, "onset_of_direct_absorption_at_1_per_μm_eV": 4.72, "onset_above_band_gap_eV": 0.14, "onset_of_direct_absorption_at_10_per_μm_eV": 4.78, "direct_absorption_at_589_nm_per_μm": 0, "efficiency_of_an_ideal_solar_cell_0.5_μm_thick_by_direct_absorption_percent": 0.0}, "ground_state": {"method": "r²SCAN", "program": "dft", "energy_above_hull_meV_per_atom": 0, "magnetic_order": "none"}, "notes_on_the_results": {"notes": ["Every transition is moved up by 1.03 eV, which makes the least direct gap 4.72 eV, as in HSE06. The band gap in HSE06 is 4.58 eV, and without phonons nothing is absorbed between the two.", "The transition across r²SCAN's least direct gap, at a point near k = (0.51, 0.58, −0.18), is weak: its Kane energy 2|p|²/m is 0.12 eV, as a mean over polarisations. The first transition at that point whose mean Kane energy is 1 eV or more lies 1.62 eV higher. But absorption is strong just above that gap, so the transition across the least direct gap doesn't describe the edge.", "The polarisations' onsets lie close together: their spread, from where one reaches 1 per μm to where all do, is 0.04 eV.", "Up to 12 eV, the mean ε₂, smoothed by 0.1 eV, has peaks of 8.7 at 5.3 eV, 5.3 at 7.7 eV, 6.8 at 9.0 eV and 3.8 at 11.3 eV."]}, "run_times": {"this_property": ["HSE06 single point with band energies (11 atoms, 32 k-points, bands at 6 k-points): 6 s on 16 vCPUs (AMD EPYC).", "r²SCAN single point with independent-particle optics (11 atoms, 100 k-points, 97 bands, k·p interpolation between the k-points): 65 s on 4 vCPUs (Intel Xeon).", "r²SCAN single point with independent-particle optics (11 atoms, 100 k-points, 1 k-point for the optics, 36 empty bands): 28 s on 4 vCPUs (Intel Xeon).", "Together these used 7.8 vCPU-minutes."]}}